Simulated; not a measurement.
{"formula": "Ba2Sr3Sn4", "space_group": "P2_1/c", "property": "band gap", "method": {"name": "HSE06, without phonons or spin–orbit coupling", "program": "dft", "known_error": "In our tests HSE06 closed several narrow gaps, of up to 0.3 eV, and an optical one of 0.75 eV. A zero can also be false where the real crystal has a lower symmetry."}, "caution": "The crystal's structure or ground state is in some doubt; see the notes after the results.", "structure": {"cell": {"a": 9.233, "b": 9.032, "c": 8.66, "beta": 106.04}, "sites": [["Ba", "4e", 0.3039, 0.1757, 0.4232], ["Sr", "2a", 0, 0, 0], ["Sr", "4e", 0.2549, 0.6773, 0.2499], ["Sn", "4e", -0.0001, 0.1157, 0.6158], ["Sn", "4e", 0.4253, 0.5287, 0.6248]], "relaxed_in": "r²SCAN", "starting_structure": "a calculated one from the Alexandria database"}, "values": {"band_gap_eV": 0.0}, "ground_state": {"method": "r²SCAN", "program": "dft", "energy_above_hull_meV_per_atom": 24, "band_gap_eV": 0.0, "band_gap_with_spin_orbit_eV": 0.0, "magnetic_order": "ferromagnetic", "kind_of_order_is_decided_in_this_method": false}, "notes_on_the_results": {"notes": ["It isn't counted as a half-metal in HSE06: the majority spin has a gap of 0.84 eV, but the Fermi level lies at or beyond its lower edge.", "The remaining notes are on the crystal's structure and ground state.", "The magnetic order is undecided, since the lowest states are too close to rank with confidence. DFT often gives a metal weak moments that the real one lacks, so this one's may not be real."]}, "run_times": {"this_property": ["HSE06 single point with band energies (18 atoms, 3×3×3 k-mesh, bands at 13 k-points, spin-polarised): 3.6 min on 32 vCPUs (Intel Xeon)."]}}